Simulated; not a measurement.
{"formula": "FeNi4Ir", "space_group": "Cmmm", "property": "plasma frequency and Fermi velocity", "method": {"name": "r²SCAN", "program": "The DFT code and BoltzTraP2 26.3.1", "known_error": "In our tests on 28 metals, its plasma frequencies missed the measured ones by 13% in the median and were mostly too high, most of all in the magnets Fe and FeSn, at 1.7 and 2.6 times the measured."}, "notes": ["BoltzTraP2 interpolated the bands from 1156 irreducible k-points. The sums over the Fermi surface are at 300 K, without spin–orbit coupling. The plasma frequency is Drude's, unscreened. All electrons are taken to have one mean free path λ, which isn't calculated. Correlations that make electrons heavier are left out.", "These are the figures of the magnetic order that is given, and can change much with that order.", "The remaining notes are on the crystal's structure and ground state.", "r²SCAN puts the magnetic metals Cr, Fe and Co too low in energy beside many of their compounds, so one that has been made can seem unstable, most of all where that element is among its competing phases.", "r²SCAN can give a metal moments that are too large, or that the real one lacks, and can choose the wrong order."], "structure": {"cell": {"a": 3.593, "b": 10.696, "c": 3.593}, "sites": [["Fe", "2a", 0, 0, 0], ["Ni", "4i", 0, 0.3299, 0], ["Ni", "4j", 0, 0.1707, 0.5], ["Ir", "2c", 0.5, 0, 0.5]], "relaxed_in": "r²SCAN", "starting_structure": "a calculated one from the Alexandria database"}, "values": {"plasma_frequency_eV": 4.72, "rms_fermi_velocity_1e5_m_per_s": 4.14, "resistivity_times_mean_free_path_1e-16_ohm_m2": 11.0, "lowest_plasma_frequency_eV": 4.47, "highest_plasma_frequency_eV": 5.14, "resistivity_times_mean_free_path_along_best_axis_1e-16_ohm_m2": 9.51, "resistivity_times_mean_free_path_along_worst_axis_1e-16_ohm_m2": 13.3, "spin_polarisation_of_current_percent": 47}, "ground_state": {"method": "r²SCAN", "program": "dft", "energy_above_hull_meV_per_atom": 27, "magnetic_order": "ferromagnetic"}, "notes_on_the_results": {"notes": ["The plasma frequency is 5.14 eV along a, 4.52 along b and 4.47 along c, with a root mean square of 4.72.", "The resistivity times λ is 9.51 × 10⁻¹⁶ Ω m² along a, 10.9 along c and 13.3 along b, with a harmonic mean of 11.0.", "The mean plasma frequency is 4.04 eV for the majority spin and 2.44 eV for the minority spin, which add in squares. In these sums the two spins have 0.16 and 0.41 states per eV and atom, with root-mean-square velocities of 6.68 and 2.52 × 10⁵ m/s. With one relaxation time, the current's spin polarisation is 47%, in favour of the majority spin."]}, "run_times": {"this_property": ["r²SCAN single point with band energies, 6 runs (6 atoms, 1,344 k-points, spin-polarised): from 16 s (bands at 170 k-points) to 23 s (bands at 578 k-points) on 16 vCPUs (AMD EPYC), summing to 2.0 min.", "BoltzTraP2, band interpolation and Boltzmann transport, 3 runs (6 atoms): from 28 s (14 bands, 170 irreducible k-points) to 35 s (16 bands, 1,156 irreducible k-points) on 4 vCPUs (Intel Xeon), summing to 91 s.", "Together these used 38 vCPU-minutes."]}}